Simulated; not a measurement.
{"formula": "Hf4ZrTi3", "space_group": "Pmm2", "property": "relaxed structure and formation energy", "method": {"name": "r²SCAN", "program": "our DFT code", "known_error": "On alloys and other crystals with few anions or none in our tests, it missed measured formation enthalpies by 0.05 eV per atom and volumes by 1.5% on average. Its competing phases and elements may have used any of our builds. Put on one zero, their energies agreed within 0.13 meV per atom in nine of ten, but about one magnetic run in fifty ended in another state."}, "notes": ["A learned potential took the relaxation's first steps, and DFT finished it. No distortion of lower symmetry was looked for, except any that an order of spins or orbitals brings, so the crystal may be unstable against one.", "The values with spin–orbit coupling rest on a further run, with no atom moved and the spins started along c. All the others leave it out.", "The hull is built from a list of measured and predicted phases of these elements, in the same method. Most of those were relaxed by a learned potential and then loosely by DFT, which in a few left the potential's cell as it was.", "In our tests the cohesive energies of 22 transition metals missed by 0.4 eV per atom on average, and a compound carries its elements' errors in proportion.", "The states at the Fermi level are averaged over about 0.1 eV.", "A label such as Hf1 counts that element's sites, in the structure's order.", "The formation energy is relative to hcp Hf, ω-Zr (lower in r²SCAN than its usual form) and ω-Ti (lower in r²SCAN than its usual form).", "Our list of phases has no other structure of this formula, so none was compared."], "caution": "Some of these results are doubtful; see the notes after them.", "structure": {"cell": {"a": 3.049, "b": 4.748, "c": 11.366}, "sites": [["Hf", "1a", 0, 0, 0], ["Hf", "1b", 0, 0.5, 0.3423], ["Hf", "1c", 0.5, 0, 0.4853], ["Hf", "1d", 0.5, 0.5, 0.8548], ["Zr", "1a", 0, 0, 0.7324], ["Ti", "1b", 0, 0.5, 0.6021], ["Ti", "1c", 0.5, 0, 0.2318], ["Ti", "1d", 0.5, 0.5, 0.1092]], "relaxed_in": "r²SCAN", "before_relaxation": {"source": "a calculated one from the Alexandria database", "space_group": "Pmm2", "cell": {"a": 3.058, "b": 4.739, "c": 11.357}, "sites": [["Hf", "1a", 0, 0, 0], ["Hf", "1b", 0, 0.5, 0.3424], ["Hf", "1c", 0.5, 0, 0.4847], ["Hf", "1d", 0.5, 0.5, 0.854], ["Zr", "1a", 0, 0, 0.7315], ["Ti", "1b", 0, 0.5, 0.601], ["Ti", "1c", 0.5, 0, 0.2314], ["Ti", "1d", 0.5, 0.5, 0.1087]]}}, "values": {"formation_energy_eV_per_atom": 0.034, "energy_above_hull_meV_per_atom": 49, "cohesive_energy_eV_per_atom": 5.62, "band_gap_eV": 0.0, "states_at_fermi_level_per_eV_per_atom": 0.94, "unenhanced_sommerfeld_coefficient_mJ_per_K2_per_mol_of_atoms": 2.22, "density_g_per_cm3": 9.58, "volume_Å3_per_atom": 20.57, "magnetic_order": "ferromagnetic", "kind_of_order_is_decided_in_this_method": false, "net_moment_μB_per_formula_unit": 0.63, "formation_energy_with_spin_orbit_eV_per_atom": 0.028, "band_gap_with_spin_orbit_eV": 0.0, "states_at_fermi_level_with_spin_orbit_per_eV_per_atom": 0.96, "dimensions_of_bonding": 3, "is_polar": true, "nearest_neighbours_Å": {"Ti–Ti": 2.75, "Zr–Ti": 2.8, "Hf–Ti": 2.88, "Hf–Zr": 3.04}, "neighbours": {"Hf1": "1 Zr at 3.04 Å, 6 Ti (2 at 3.04 and 4 at 3.08 Å) and 6 Hf (2 at 3.05 and 4 at 3.27 Å)", "Hf2": "7 Ti (1 at 2.95, 2 at 3.06 and 4 at 3.09 Å) and 6 Hf (2 at 3.05 and 4 at 3.26 Å)", "Hf3": "5 Ti (1 at 2.88 and 4 at 3.12 Å), 6 Hf (2 at 3.05 and 4 at 3.26 Å) and 2 Zr at 3.20 Å", "Hf4": "3 Ti (1 at 2.89 and 2 at 3.25 Å), 6 Hf (2 at 3.05 and 4 at 3.27 Å) and 4 Zr at 3.15 Å", "Zr": "2 Ti at 2.80 Å, 7 Hf (1 at 3.04, 4 at 3.15 and 2 at 3.20 Å) and 2 Zr at 3.05 Å", "Ti1": "2 Zr at 2.80 Å, 7 Hf (1 at 2.95, 4 at 3.12 and 2 at 3.25 Å) and 2 Ti at 3.05 Å", "Ti2 and Ti3": "4 Ti at 2.75 to 3.05 Å and 7 Hf at 2.88 to 3.09 Å"}, "lowest_mixture_of_other_formulas": [{"formula": "HfTi2", "space_group": "P6/mmm", "share_of_atoms": 0.562, "formation_energy_eV_per_atom": -0.017, "structure_is_from": "OQMD"}, {"formula": "Hf", "share_of_atoms": 0.25}, {"formula": "HfZr2", "space_group": "P6/mmm", "share_of_atoms": 0.188, "formation_energy_eV_per_atom": -0.03, "structure_is_from": "OQMD"}], "energy_above_that_mixture_meV_per_atom": 49}, "repeats": [{"of": "relaxation and ground state", "report": ["VASP relaxed Hf₄ZrTi₃ again in r²SCAN, from our DFT code's structure but with its own starting spins, with VASP's own PAW files and energies of the elements. Our DFT code's values are in brackets.", "It has space group Pmm2, with a = 3.048 Å (3.049 Å), b = 4.740 Å (4.748 Å), c = 11.357 Å (11.366 Å), and no atom shifted by more than 0.006 Å within the cell.", "Formation energy: 0.032 eV per atom (0.034).", "Volume: 20.51 Å³ per atom (20.57).", "Gap: 0.00 eV (0.00).", "Net moment: 0.63 μB per formula unit (0.63).", "Largest site moment: 0.46 μB (0.47).", "Magnetism: undecided, since the lowest states are too close to rank with confidence. One has opposed spins and no net moment, and the results here are for another, which is ferromagnetic, with a net moment of 0.63 μB per formula unit (μ₀M = 0.045 T). The moments within atomic spheres, whose radii are about 0.4 of each atom's shortest bond and so grow with it, are Hf2 −0.05, Hf3 −0.08, Ti1 0.46, Ti2 0.22, Ti3 0.08 μB. DFT often gives a metal weak moments that the real one lacks, so these may not be real.", "No state is clearly lower than this one, of those found from 11 collinear starts. On the structure relaxed from parallel spins, rougher runs with fewer k-points give the states these energies in meV per magnetic atom, by the share of pairs that are opposed: none of Ti1–Ti1 at 3.05 Å, none at 4.75 Å and all of Ti1–Ti2 at 7.69 Å, −1.8; parallel, 0; parallel (0.4 μB on only half of the Ti), +0.8. With each relaxed and with the full k-points, the best other state lies 0.9 meV per magnetic atom lower. That is within these runs' error, and here parallel spins are shown. The list leaves out further states, from +6.6 up. The atoms that count as magnetic here are 1/3 of the Ti."], "run_times": {"this_calculation": ["The learned potential PET-OMat, finite-difference Hessian to precondition DFT's relaxation, 5 runs: from 10 s to 14 s (both of those: 8 atoms) on 4 vCPUs (AMD EPYC), summing to 60 s."]}}], "notes_on_the_results": {"notes": ["Another state ties with parallel spins, which are shown by convention.", "The magnetic order is undecided, since the lowest states are too close to rank with confidence. DFT often gives a metal weak moments that the real one lacks, so this one's may not be real."]}, "run_times": {"relaxation_and_ground_state": ["The learned potential PET-MAD, first guess at the structure, which DFT may not use (8 atoms): 15 s on 4 vCPUs (AMD EPYC).", "Our DFT code, r²SCAN single point, 5 runs (8 atoms): from 19 s (192 k-points, light settings) to 51 s (192 k-points, spin-polarised, light settings) on 4 vCPUs (AMD EPYC), summing to 3.1 min.", "Our DFT code, r²SCAN single point, 6 runs (spin-polarised): from 32 s (16 atoms, 96 k-points, light settings) to 85 s (16 atoms, 288 k-points) on 16 vCPUs (AMD EPYC), summing to 5.8 min.", "Our DFT code, r²SCAN relaxation (8 atoms, 240 k-points, spin-polarised, 6 steps): 56 s on 16 vCPUs (AMD EPYC).", "Our DFT code, r²SCAN single point, 4 runs (spin-polarised, light settings): from 2.1 min (16 atoms, 96 k-points) to 9.3 min (32 atoms, 48 k-points) on 16 vCPUs (AMD EPYC), summing to 24 min.", "Our DFT code, r²SCAN single point with band energies (8 atoms, 576 k-points, bands at 242 k-points, spin-polarised): 49 s on 16 vCPUs (AMD EPYC).", "Our DFT code, r²SCAN single point with density of states (8 atoms, 120 k-points, 960-point k-mesh for the density of states, spin-polarised): 23 s on 16 vCPUs (AMD EPYC).", "Our DFT code, r²SCAN+SOC single point with density of states (8 atoms, 120 k-points, 960-point k-mesh for the density of states): 98 s on 16 vCPUs (AMD EPYC).", "Together these used 9.2 vCPU-hours."]}}